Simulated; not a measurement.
{"formula": "KLaP2Se6", "space_group": "P2_1/c", "property": "spin–orbit splittings at the band edges", "method": {"name": "r²SCAN with spin–orbit coupling", "program": "dft", "known_error": "In our tests on 11 semiconductors with no atom heavier than tellurium, r²SCAN's split-off energies were typically 5% under the measured ones (in Carrier and Wei, arXiv:cond-mat/0403409), while its gaps are usually too narrow, and its spin splittings have had only one test against measurement (Sakano et al., arXiv:1205.3005)."}, "notes": ["The bands, and so the gap, were made self-consistent with spin–orbit coupling, with no atom moved.", "The crystal has an inversion, which with time reversal keeps every level twofold, so no band's spins are split.", "Coordinates of k are in the reciprocal axes of the conventional cell.", "The remaining notes are on the crystal's structure and ground state.", "The gap in r²SCAN+rVV10 is typically 20 to 30% too narrow, by our tests."], "values": {"r²SCAN_gap_without_the_coupling_eV": 2.4, "r²SCAN_gap_with_the_coupling_eV": 2.38, "valence_top_at": "Γ", "conduction_bottom_at": "near k = (0, 0.17, 0)", "valence_spin_splitting_meV": 0, "valence_spin_splitting_coefficient_α_eV_Å": 0, "conduction_spin_splitting_meV": 0, "conduction_spin_splitting_coefficient_α_eV_Å": 0}, "structure": {"cell": {"a": 12.358, "b": 7.811, "c": 11.909, "beta": 109.85}, "sites": [["K", "4e", 0.1297, 0.0904, 0.3751], ["La", "4e", 0.3484, 0.6039, 0.5948], ["P", "4e", 0.2057, 0.6162, 0.2647], ["P", "4e", 0.3216, 0.0988, 0.753], ["Se", "4e", 0.1041, 0.5172, 0.3663], ["Se", "4e", 0.1232, 0.7085, 0.0822], ["Se", "4e", 0.2097, 0.2103, 0.1381], ["Se", "4e", 0.3258, 0.6868, 0.8632], ["Se", "4e", 0.4082, 0.193, 0.9355], ["Se", "4e", 0.4463, 0.5234, 0.1821]], "relaxed_in": "r²SCAN+rVV10", "starting_structure": "a calculated one from the Materials Project"}, "ground_state": {"method": "r²SCAN+rVV10", "program": "dft", "energy_above_hull_meV_per_atom": 0, "magnetic_order": "none"}, "notes_on_the_results": {"notes": ["Without the coupling, neither edge is a threefold level that lies clear of the other bands, so no split-off energy is given."]}, "run_times": {"this_property": ["r²SCAN single point, 2 runs (40 atoms): 16 s (12 k-points) and 21 s (36 k-points) on 16 vCPUs (Intel Xeon).", "r²SCAN single point with band energies, 4 runs (40 atoms, 12 k-points): from 13 s (bands at 8 k-points) to 52 s (bands at 57 k-points) on 16 vCPUs (Intel Xeon), summing to 1.7 min.", "r²SCAN+SOC single point with band energies (40 atoms, 12 k-points, with a search for the band edges over many further k-points): 1.9 min on 16 vCPUs (Intel Xeon).", "Together these used 67 vCPU-minutes."]}}